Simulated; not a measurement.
{"formula": "Zr2WO4(PO4)2", "space_group": "Pbcn", "property": "band gap", "method": {"name": "HSE06, without phonons or spin–orbit coupling, but for the values that name the coupling", "program": "dft"}, "notes": ["HSE06's band edges were sought on its k-mesh, at points where the ground state's bands lie at or near their edges, and where its own levels pointed to a narrower gap. So a place that symmetry doesn't fix is usually taken from those bands, and is only rough.", "The change that spin–orbit coupling makes to the gap is from HSE06 made self-consistent with it.", "Coordinates of k are in the reciprocal axes of the conventional cell."], "values": {"band_gap_eV": 5.29, "gap_type": "indirect, but nearly direct", "valence_top_at": "Γ", "conduction_bottom_at": "near k = (0, 0.33, 0)", "least_direct_gap_eV": 5.3, "least_direct_gap_at": "Γ", "band_gap_with_spin_orbit_eV": 5.28, "least_direct_gap_with_spin_orbit_eV": 5.29}, "structure": {"cell": {"a": 12.385, "b": 9.23, "c": 9.407}, "sites": [["Zr", "8d", 0.1307, 0.226, 0.0479], ["W", "4c", 0, 0.5384, 0.25], ["P", "8d", 0.1433, 0.1169, 0.3947], ["O", "8d", 0.0279, 0.1698, 0.4168], ["O", "8d", 0.0701, 0.3503, 0.8727], ["O", "8d", 0.0939, 0.4263, 0.1602], ["O", "8d", 0.1517, 0.0449, 0.9289], ["O", "8d", 0.1764, 0.1412, 0.239], ["O", "8d", 0.2192, 0.2008, 0.4935]], "relaxed_in": "r²SCAN", "starting_structure": "a calculated one from the Materials Project"}, "ground_state": {"method": "r²SCAN", "program": "dft", "energy_above_hull_meV_per_atom": 5, "band_gap_eV": 4.19, "band_gap_with_spin_orbit_eV": 4.17, "magnetic_order": "none"}, "notes_on_the_results": {"notes": ["At their nearest, the two edges' k-points lie 0.23 Å⁻¹ apart."], "on_the_method": {"known_error": "In our tests on 35 oxides of early transition metals to which it gave over 4 eV, HSE06's gap was always wider than the measured one, mostly an edge of absorption, by 1.0 eV on average."}}, "run_times": {"this_property": ["HSE06 single point with band energies, 2 runs (68 atoms, 4 k-points): 33 s (bands at 1 k-point) and 84 s (bands at 7 k-points) on 32 vCPUs (AMD EPYC).", "HSE06+SOC single point with band energies (68 atoms, 4 k-points, bands at 1 k-point): 16 min on 16 vCPUs (Intel Xeon).", "Together these used 5.4 vCPU-hours."]}}